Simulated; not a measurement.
{"formula": "Zr6MoIr5", "space_group": "Cmmm", "property": "relaxed structure and formation energy", "method": {"name": "r²SCAN", "program": "dft", "known_error": "On alloys and other crystals with few anions or none in our tests, it missed measured formation enthalpies by 0.05 eV per atom and volumes by 1.5% on average. Its competing phases and elements may have used any of our builds. Put on one zero, their energies agreed within 0.13 meV per atom in nine of ten, but about one magnetic run in fifty ended in another state."}, "notes": ["A learned potential took the relaxation's first steps, and DFT finished it. No distortion of lower symmetry was looked for, except any that an order of spins or orbitals brings, so the crystal may be unstable against one.", "The values with spin–orbit coupling rest on a further run, with no atom moved. All the others leave it out.", "The hull is built from a list of measured and predicted phases of these elements, in the same method. Most of those were relaxed by a learned potential and then loosely by DFT, which in a few left the potential's cell as it was.", "In our tests the cohesive energies of 22 transition metals missed by 0.4 eV per atom on average, and a compound carries its elements' errors in proportion.", "The states at the Fermi level are averaged over about 0.1 eV.", "A label such as Zr1 counts that element's sites, in the structure's order.", "The formation energy is relative to ω-Zr (lower in r²SCAN than its usual form), bcc Mo and fcc Ir.", "Our list of phases has no other structure of this formula, so none was compared."], "values": {"formation_energy_eV_per_atom": -0.799, "energy_above_hull_meV_per_atom": 43, "cohesive_energy_eV_per_atom": 7.08, "band_gap_eV": 0.0, "states_at_fermi_level_per_eV_per_atom": 0.55, "unenhanced_sommerfeld_coefficient_mJ_per_K2_per_mol_of_atoms": 1.31, "density_g_per_cm3": 12.43, "volume_Å3_per_atom": 17.85, "magnetic_order": "none", "formation_energy_with_spin_orbit_eV_per_atom": -0.792, "band_gap_with_spin_orbit_eV": 0.0, "states_at_fermi_level_with_spin_orbit_per_eV_per_atom": 0.56, "dimensions_of_bonding": 3, "is_polar": false, "nearest_neighbours_Å": {"Zr–Ir": 2.84, "Zr–Mo": 2.85}, "neighbours": {"Zr1": "6 Ir (2 at 2.85, 2 at 2.86 and 2 at 2.87 Å), 2 Mo at 2.85 Å and 6 Zr (4 at 3.26 and 2 at 3.35 Å)", "Zr2": "7 Ir (1 at 2.84, 4 at 2.85 and 2 at 2.86 Å), 1 Mo at 2.86 Å and 6 Zr at 3.26 to 3.36 Å", "Mo": "8 Zr (4 at 2.85 and 4 at 2.86 Å) and 6 Ir (4 at 3.27 and 2 at 3.35 Å)", "Ir1": "8 Zr at 2.85 Å, 4 Ir at 3.28 Å and 2 Mo at 3.35 Å", "Ir2": "8 Zr (2 at 2.85 and 6 at 2.86 Å), 4 Ir (2 at 3.25 and 2 at 3.35 Å) and 2 Mo at 3.27 Å", "Ir3": "8 Zr (2 at 2.84, 4 at 2.85 and 2 at 2.87 Å) and 6 Ir (2 at 3.24, 2 at 3.28 and 2 at 3.35 Å)"}, "lowest_mixture_of_other_formulas": [{"formula": "ZrIr", "space_group": "Cmcm", "share_of_atoms": 0.708, "formation_energy_eV_per_atom": -0.972, "structure_is_from": "the Materials Project"}, {"formula": "Zr5Ir3", "space_group": "P6_122", "share_of_atoms": 0.167, "formation_energy_eV_per_atom": -0.825, "structure_is_from": "the Materials Project"}, {"formula": "ZrMo2", "space_group": "Fd-3m", "share_of_atoms": 0.125, "formation_energy_eV_per_atom": -0.13, "structure_is_from": "the Materials Project"}], "energy_above_that_mixture_meV_per_atom": 43}, "structure": {"cell": {"a": 4.617, "b": 13.853, "c": 6.699}, "sites": [["Zr", "4k", 0, 0, 0.25], ["Zr", "8n", 0, 0.3335, 0.251], ["Mo", "2b", 0.5, 0, 0], ["Ir", "2c", 0.5, 0, 0.5], ["Ir", "4i", 0, 0.1674, 0], ["Ir", "4j", 0, 0.1679, 0.5]], "relaxed_in": "r²SCAN", "before_relaxation": {"source": "a calculated one from the Alexandria database", "space_group": "Cmmm", "cell": {"a": 4.664, "b": 13.981, "c": 6.666}, "sites": [["Zr", "4k", 0, 0, 0.2509], ["Zr", "8n", 0, 0.3338, 0.2515], ["Mo", "2b", 0.5, 0, 0], ["Ir", "2c", 0.5, 0, 0.5], ["Ir", "4i", 0, 0.167, 0], ["Ir", "4j", 0, 0.1679, 0.5]]}}, "notes_on_the_results": {"notes": ["No lower state came from starting with parallel or opposed spins."]}, "run_times": {"relaxation_and_ground_state": ["The learned potential PET-MAD, first guess at the structure, which DFT may not use (12 atoms): 10 s on 4 vCPUs (AMD EPYC).", "r²SCAN single point, 8 runs (12 atoms): from 13 s (144 k-points, light settings) to 31 s (144 k-points, spin-polarised, light settings) on 4 vCPUs (AMD EPYC), summing to 3.0 min.", "r²SCAN single point, 4 runs: from 12 s (12 atoms, 432 k-points) to 23 s (24 atoms, 80 k-points, spin-polarised, light settings) on 16 vCPUs (AMD EPYC), summing to 72 s.", "r²SCAN relaxation, 2 runs (12 atoms, 5 steps): 10 s (200 k-points) and 21 s (432 k-points) on 16 vCPUs (AMD EPYC).", "r²SCAN single point with band energies (12 atoms, 192 k-points, bands at 188 k-points): 13 s on 16 vCPUs (AMD EPYC).", "r²SCAN single point with density of states (12 atoms, 135 k-points, 1,080-point k-mesh for the density of states): 12 s on 16 vCPUs (AMD EPYC).", "r²SCAN+SOC single point with density of states (12 atoms, 135 k-points, 1,080-point k-mesh for the density of states): 28 s on 16 vCPUs (AMD EPYC).", "Together these used 54 vCPU-minutes."]}}